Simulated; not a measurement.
{"formula": "AgBSe2", "space_group": "Cc", "property": "Bader charges", "method": {"name": "r²SCAN, with Bader's analysis of the density", "program": "our DFT code", "known_error": "In our tests on over 100 crystals, our DFT code's and VASP's mean charges of an element differed by 0.01 e in the median, and by about 0.3 e at most, in perchlorates, where our DFT code's match a calculation with all the electrons."}, "notes": ["A Bader charge is not an oxidation state: in a salt it's usually smaller, and in an alloy it also counts how the atoms share the space.", "Our own script averages the atoms' charges, and gives any maximum of the density on a bond between two like atoms of a non-metal or metalloid to those atoms.", "The remaining notes are on the crystal's structure and ground state.", "r²SCAN puts Cu's and Ag's filled d levels too high, so such a compound's gap is typically 0.6 to 1.1 eV too narrow, and can close."], "caution": "The crystal's structure or ground state is in some doubt; see the notes after the results.", "values": {"mean_charges_e": {"Ag": 0.37, "B": 0.94, "Se": -0.65}, "mean_basin_volumes_Å3": {"Ag": 22.7, "B": 9.1, "Se": 30.7}}, "structure": {"cell": {"a": 4.51, "b": 14.973, "c": 5.925, "beta": 111.3}, "sites": [["Ag", "4a", 0, 0.2028, 0], ["B", "4a", 0.1437, 0.4467, 0.8768], ["Se", "4a", 0.1221, 0.3292, 0.74], ["Se", "4a", 0.1384, 0.4398, 0.2107]], "relaxed_in": "r²SCAN", "starting_structure": "a calculated one from the Alexandria database"}, "ground_state": {"method": "r²SCAN", "program": "our DFT code", "energy_above_hull_meV_per_atom": 73, "magnetic_order": "none"}, "notes_on_the_results": {"notes": ["The remaining notes are on the crystal's structure and ground state.", "Another structure of this formula, one built by analogy with a form of CuBSe₂, in space group I-42d, lies 19 meV per atom below the crystal."]}, "run_times": {"this_property": ["Our DFT code, r²SCAN single point with Bader charges (8 atoms, 240 k-points): 35 s on 4 vCPUs (AMD EPYC)."]}}